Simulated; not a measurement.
{"formula": "Cs3Ru2Cl9", "space_group": "P6_3/mmc", "property": "band gap", "method": {"name": "HSE06, without phonons or spin–orbit coupling, but for the values that name the coupling", "program": "dft"}, "structure": {"cell": {"a": 7.183, "c": 17.314}, "sites": [["Cs", "2b", 0, 0, 0.25], ["Cs", "4f", "1/3", "2/3", 0.0756], ["Ru", "4f", "1/3", "2/3", 0.6736], ["Cl", "6h", 0.506, 0.012, 0.25], ["Cl", "12k", 0.1799, 0.3598, 0.595]], "relaxed_in": "r²SCAN+rVV10", "starting_structure": "a measured one from the Crystallography Open Database"}, "values": {"band_gap_eV": 1.82, "gap_type": "indirect", "valence_top_at": "M", "conduction_bottom_at": "Γ", "least_direct_gap_eV": 1.88, "least_direct_gap_at": "M", "band_gap_with_spin_orbit_eV": 1.82}, "ground_state": {"method": "r²SCAN+rVV10", "program": "dft", "energy_above_hull_meV_per_atom": 0, "band_gap_eV": 0.65, "magnetic_order": "none"}, "notes_on_the_results": {"notes": ["Spin–orbit coupling doesn't change the gap in r²SCAN on this structure, and so is taken not to change HSE06's."], "on_the_method": {"known_error": "In our tests on 13 compounds of Ru, Rh or Os without moments, to which it gave under 2.3 eV, HSE06's gap was always wider than the measured one, by 0.35 eV on average."}}, "run_times": {"this_property": ["HSE06 single point with band energies (28 atoms, 32 k-points, bands at 2 k-points): 58 s on 32 vCPUs (AMD EPYC).", "r²SCAN single point (28 atoms, 32 k-points): 32 s on 4 vCPUs (AMD EPYC).", "r²SCAN single point (28 atoms, 81 k-points): 13 s on 16 vCPUs (AMD EPYC).", "r²SCAN single point with band energies, 2 runs (28 atoms, 50 k-points): 14 s (bands at 8 k-points) and 17 s (bands at 37 k-points) on 16 vCPUs (AMD EPYC).", "r²SCAN+SOC single point with band energies (28 atoms, 32 k-points, with a search for the band edges over many further k-points): 32 s on 16 vCPUs (AMD EPYC).", "Together these used 53 vCPU-minutes.", "Of these, the runs added for a study of the band edges with spin–orbit coupling (methods run: r²SCAN, r²SCAN+SOC) used 22 vCPU-minutes.", "A calculation may also rest on runs that weren't added for it."]}}